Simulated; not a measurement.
{"formula": "C18H13FO2", "space_group": "P2_1", "property": "effective masses", "method": {"name": "r²SCAN+rVV10 without spin–orbit coupling or phonons, as the bare bands' conductivity masses, averaged over each edge's carriers at 300 K", "program": "The DFT code and BoltzTraP2 26.3.1"}, "notes": ["A carrier's mass is the harmonic mean over directions.", "The distance to the next band is the least at one k-point, among the states within 0.1 eV of the edge.", "A density-of-states mass gives the effective density of states at 300 K, and can lie under the conductivity mass where a band isn't parabolic.", "Values are capped at 50 mₑ. A heavier mass is only rough, and the interpolation's noise can make it far too light.", "The remaining notes are on the crystal's structure and ground state.", "In a crystal of molecules, the gap in r²SCAN+rVV10 was typically 35 to 45% narrower than by G₀W₀ in our tests."], "values": {"electron_mass_mₑ": 18, "electron_masses_by_direction_mₑ": {"at 11° from c": 13, "along b": 16, "at 11° from the normal to the bc plane": 47}, "electron_density_of_states_mass_mₑ": 9.1, "effective_density_of_conduction_states_at_300_K_per_cm3": 6.9e+20, "conduction_bottom_at": "Γ", "distance_to_the_next_conduction_band_eV": 0.0, "hole_mass_mₑ": 3.3, "hole_masses_by_direction_mₑ": {"along b": 1.6, "along a": 3.6, "normal to the ab plane": "over 50"}, "hole_density_of_states_mass_mₑ": 3.5, "effective_density_of_valence_states_at_300_K_per_cm3": 1.7e+20, "valence_top_at": "Γ", "distance_to_the_next_valence_band_eV": 0.2}, "structure": {"cell": {"a": 9.014, "b": 6.147, "c": 11.929, "beta": 104.12}, "sites": [["C", "2a", 0.0122, -0.0252, 0.3286], ["C", "2a", 0.0417, 0.0713, 0.2313], ["C", "2a", 0.081, 0.0561, 0.4378], ["C", "2a", 0.1417, 0.2489, 0.2423], ["C", "2a", 0.17, 0.3445, 0.1356], ["C", "2a", 0.1808, 0.2323, 0.4496], ["C", "2a", 0.2115, 0.3286, 0.3525], ["C", "2a", 0.2357, 0.8209, 0.9983], ["C", "2a", 0.2378, 0.9071, 0.892], ["C", "2a", 0.2875, 0.5247, 0.1465], ["C", "2a", 0.3009, 0.6164, 0.0329], ["C", "2a", 0.3085, 0.7909, 0.816], ["C", "2a", 0.3124, 0.8731, 0.7065], ["C", "2a", 0.3708, 0.5, 0.9615], ["C", "2a", 0.3752, 0.584, 0.8522], ["C", "2a", 0.3795, 0.7575, 0.6332], ["C", "2a", 0.4432, 0.4668, 0.7757], ["C", "2a", 0.4441, 0.555, 0.6709], ["H", "2a", -0.0134, 0.0132, 0.1454], ["H", "2a", 0.0655, 0.3375, 0.6816], ["H", "2a", 0.0568, -0.0185, 0.5138], ["H", "2a", 0.1448, 0.1761, 0.918], ["H", "2a", 0.1789, 0.9094, 0.0543], ["H", "2a", 0.2345, 0.2958, 0.5345], ["H", "2a", 0.2591, 0.6526, 0.2017], ["H", "2a", 0.2898, 0.4651, 0.3634], ["H", "2a", 0.2621, 0.031, 0.6811], ["H", "2a", 0.3967, 0.455, 0.1948], ["H", "2a", 0.3837, 0.8189, 0.549], ["H", "2a", 0.4211, 0.3419, 0.9872], ["H", "2a", 0.4923, 0.3081, 0.8001], ["O", "2a", 0.1016, 0.274, 0.0409], ["O", "2a", 0.1716, 0.0986, 0.8537], ["F", "2a", 0.4905, 0.9409, 0.4017]], "relaxed_in": "r²SCAN+rVV10", "starting_structure": "a measured one from the Crystallography Open Database"}, "ground_state": {"method": "r²SCAN+rVV10", "program": "dft", "energy_above_hull_meV_per_atom": 197, "magnetic_order": "none"}, "notes_on_the_results": {"notes": ["Holes, whose edge lies at Γ: 1.61 mₑ along b, 3.64 along a and 120 normal to the ab plane, with a harmonic mean of 3.31. Their density-of-states mass, with all bands and valleys, is 3.52 mₑ. At the edge's own wavevector, the next band lies 0.33 eV lower. Among the states within 0.1 eV of the edge, that vertical distance falls to about 0.20 eV.", "The remaining notes are on the crystal's structure and ground state.", "Its volume ends 6% smaller than in the measured structure from which it began. The calculation leaves out thermal and zero-point expansion."], "on_the_method": {"known_error": "We have no test on crystals of molecules or on bands as narrow as its electrons' and holes', whose masses depend strongly on the functional, and whose real carriers often hop as small polarons."}}, "run_times": {"this_property": ["r²SCAN+rVV10 single point with band energies, 4 runs (68 atoms, 18 k-points): from 44 s (bands at 33 k-points) to 3.9 min (bands at 320 k-points) on 16 vCPUs (Intel Xeon), summing to 9.9 min.", "BoltzTraP2, band interpolation and Boltzmann transport (68 atoms, 4 bands, 153 irreducible k-points): 3 s on 4 vCPUs (AMD EPYC).", "Together these used 2.6 vCPU-hours."]}}